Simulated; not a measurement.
{"formula": "CsRb2RuF6", "space_group": "Pmmn", "property": "relaxed structure and formation energy", "method": {"name": "r²SCAN", "program": "dft", "known_error": "On oxides and halides in our tests, it missed measured formation enthalpies by 0.07 eV per atom and volumes by 1% on average. Its competing phases and elements may have used any of our builds. Put on one zero, their energies agreed within 0.13 meV per atom in nine of ten, but about one magnetic run in fifty ended in another state."}, "notes": ["A learned potential took the relaxation's first steps, and DFT finished it. No distortion of lower symmetry was looked for, except any that an order of spins or orbitals brings, so the crystal may be unstable against one.", "The hull is built from a list of measured and predicted phases of these elements, in the same method. Most of those were relaxed by a learned potential and then loosely by DFT, which in a few left the potential's cell as it was.", "In our tests the cohesive energies of 22 transition metals missed by 0.4 eV per atom on average, and a compound carries its elements' errors in proportion.", "A label such as F1 counts that element's sites, in the structure's order.", "The formation energy is relative to bcc Cs, bcc Rb, hcp Ru and F₂ molecules.", "Our list of phases has no other structure of this formula, so none was compared.", "The calculation leaves out spin–orbit coupling, which is strong on Ru, and can change or remove the moments, and with them the order and any gap.", "r²SCAN can choose the wrong magnetic order, or give one to a crystal that really has none."], "caution": "Some of these results are doubtful; see the notes after them.", "values": {"formation_energy_eV_per_atom": -2.589, "energy_above_hull_meV_per_atom": 35, "cohesive_energy_eV_per_atom": 3.96, "band_gap_eV": 0.83, "gap_is_direct": true, "least_direct_gap_eV": 0.83, "density_g_per_cm3": 3.99, "volume_Å3_per_atom": 21.59, "magnetic_order": "ferromagnetic", "kind_of_order_is_decided_in_this_method": false, "net_moment_μB_per_formula_unit": 1.0, "dimensions_of_bonding": 3, "is_polar": false, "nearest_neighbours_Å": {"Ru–F": 1.99, "Rb–F": 2.76, "Cs–F": 2.87}, "neighbours": {"Cs": "6 F (2 at 2.87, 2 at 2.88 and 2 at 2.96 Å)", "Rb": "9 F at 2.76 to 3.26 Å", "Ru": "6 F (2 at 1.99, 2 at 2.01 and 2 at 2.02 Å) [RuF₆ octahedron]", "F1": "1 Ru at 1.99 Å, 3 Rb (1 at 2.76 and 2 at 3.03 Å) and 1 Cs at 2.88 Å", "F2": "1 Ru at 2.01 Å, 1 Cs at 2.87 Å and 2 Rb at 2.89 Å", "F3": "1 Ru at 2.02 Å, 4 Rb (2 at 2.88 and 2 at 3.26 Å) and 1 Cs at 2.96 Å"}, "shortest_distances_of_other_pairs_Å": {"Rb–Ru": 3.59, "Rb–Rb": 3.84}, "lowest_mixture_of_other_formulas": [{"formula": "Cs2RuF6", "space_group": "P-3m1", "share_of_atoms": 0.45, "formation_energy_eV_per_atom": -2.616, "structure_is_by_analogy": true}, {"formula": "RbF", "space_group": "Fm-3m", "share_of_atoms": 0.3, "formation_energy_eV_per_atom": -2.87, "structure_is_from": "the Materials Project"}, {"formula": "Rb2RuF6", "space_group": "P-3m1", "share_of_atoms": 0.225, "formation_energy_eV_per_atom": -2.604, "structure_is_from": "OQMD"}, {"formula": "Ru", "share_of_atoms": 0.025}], "energy_above_that_mixture_meV_per_atom": 35}, "structure": {"origin_choice": 2, "cell": {"a": 6.061, "b": 9.223, "c": 7.724}, "sites": [["Cs", "2a", 0.25, 0.25, 0.1683], ["Rb", "4e", 0.25, 0.042, 0.6674], ["Ru", "2b", 0.25, 0.75, 0.3227], ["F", "4e", 0.25, 0.5343, 0.3222], ["F", "4f", 0.5119, 0.25, 0.8584], ["F", "4f", 0.5195, 0.25, 0.4879]], "relaxed_in": "r²SCAN", "before_relaxation": {"source": "a calculated one from the Alexandria database", "space_group": "Pmmn", "origin_choice": 2, "cell": {"a": 6.193, "b": 9.433, "c": 7.709}, "sites": [["Cs", "2a", 0.25, 0.25, 0.172], ["Rb", "4e", 0.25, 0.0398, 0.6686], ["Ru", "2b", 0.25, 0.75, 0.318], ["F", "4e", 0.25, 0.5336, 0.3174], ["F", "4f", 0.5136, 0.25, 0.8632], ["F", "4f", 0.5219, 0.25, 0.4911]]}}, "notes_on_the_results": {"notes": ["The lowest orders that were compared lie within 1 meV per magnetic atom of each other, so in this method the crystal would order only below about 10 K, if at all, unless other pairs of spins couple more strongly.", "The magnetic order is undecided, since the lowest states are too close to rank with confidence.", "The band gap is direct, at the zone-boundary point k = (0.5, 0.5, 0.5). Both edges of the gap belong to the minority spin. The valence bands are as high at the zone-boundary point k = (0.5, 0.5, 0), to within 0.01 eV. The conduction bands are as low at a point near k = (0, 0.33, 0), to within 0.01 eV. Here k is in the reciprocal axes of the conventional cell.", "Without a U, the gap in r²SCAN of a compound with moments on an open d shell can be several times too narrow."]}, "run_times": {"relaxation_and_ground_state": ["The learned potential PET-MAD, first guess at the structure, which DFT may not use (20 atoms): 19 s on 4 vCPUs (AMD EPYC).", "r²SCAN single point, 5 runs (20 atoms): from 20 s (36 k-points, light settings) to 45 s (36 k-points, spin-polarised, light settings) on 4 vCPUs (Intel Xeon), summing to 2.9 min.", "r²SCAN single point, 7 runs (spin-polarised): from 8 s to 34 s (both of those: 20 atoms, 90 k-points) on 16 vCPUs, summing to 2.2 min.", "r²SCAN relaxation (20 atoms, 54 k-points, spin-polarised, 6 steps): 22 s on 16 vCPUs (Intel Xeon).", "r²SCAN single point with band energies, 2 runs (20 atoms, 90 k-points, spin-polarised): 30 s (bands at 32 k-points) and 78 s (bands at 90 k-points) on 16 vCPUs (Intel Xeon).", "Together these used 83 vCPU-minutes."]}}